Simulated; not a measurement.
{"formula": "Hf4Cu2Zn5", "space_group": "P2/m", "property": "Bader charges", "method": {"name": "r²SCAN, with Bader's analysis of the density", "program": "our DFT code", "known_error": "In our tests on over 100 crystals, our DFT code's and VASP's mean charges of an element differed by 0.01 e in the median, and by about 0.3 e at most, in perchlorates, where our DFT code's match a calculation with all the electrons."}, "notes": ["A Bader charge is not an oxidation state: in a salt it's usually smaller, and in an alloy it also counts how the atoms share the space.", "Our own script averages the atoms' charges, and gives any maximum of the density on a bond between two like atoms of a non-metal or metalloid to those atoms.", "Electrons between the atoms, as in an electride, count as an atom's unless the density has a maximum there.", "The values leave out spin–orbit coupling."], "values": {"mean_charges_e": {"Hf": 1.33, "Cu": -1.09, "Zn": -0.62}, "mean_basin_volumes_Å3": {"Hf": 15.7, "Cu": 16.1, "Zn": 18.0}}, "structure": {"cell": {"a": 6.687, "b": 3.214, "c": 8.624, "beta": 93.81}, "sites": [["Hf", "2m", 0.2414, 0, 0.5589], ["Hf", "2m", 0.3303, 0, 0.1232], ["Cu", "2n", 0.4342, 0.5, 0.3634], ["Zn", "1b", 0, 0.5, 0], ["Zn", "2n", 0.0568, 0.5, 0.3032], ["Zn", "2n", 0.3086, 0.5, 0.8404]], "relaxed_in": "r²SCAN", "starting_structure": "a calculated one from the Alexandria database"}, "ground_state": {"method": "r²SCAN", "program": "our DFT code", "energy_above_hull_meV_per_atom": 121, "magnetic_order": "none"}, "run_times": {"this_property": ["Our DFT code, r²SCAN single point with Bader charges (11 atoms, 480 k-points): 14 s on 16 vCPUs (AMD EPYC)."]}}